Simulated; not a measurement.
{"material": "A free film of monoclinic (P2₁/c) HfO2 with (111) faces, 5 layers of cations thick, at its crystal's own lattice, with 4 × (H2O taken up) on each face of the cell", "series": ["A free film of monoclinic (P2₁/c) HfO2 with (111) faces, 5 layers of cations thick, at its crystal's own lattice, with both faces ended alike. What changes is the ending.", "A free film of HfO2 with faces that come from the fluorite cube's {111}, 5 layers of cations thick, at its crystal's own lattice, with 4 × (H2O taken up) on each face of the cell. What changes is the phase and its face.", "A free film of monoclinic (P2₁/c) HfO2 with (111) faces, 5 layers of cations thick, at its crystal's own lattice, with n × (H2O taken up) on each face of the cell. What changes is the number n.", "A free film of a compound in the phase monoclinic (P2₁/c) with (111) faces, 5 layers of cations thick, at its crystal's own lattice, with 4 × (H2O taken up) on each face of the cell. What changes is the compound.", "A free film of monoclinic (P2₁/c) HfO2 with (111) faces, at its crystal's own lattice, with 4 × (H2O taken up) on each face of the cell. What changes is the thickness."], "method": "Plane-wave PAW DFT in VASP 6.6.1, with static nuclei and a 600 eV cutoff, on a neutral periodic film of Hf20O48H16 with 14 Å of vacuum and a dipole correction. It was cut from the crystal's r²SCAN+rVV10 structure (indexed on a cell of 5.087, 5.183 and 5.249 Å at 90.0°, 99.3° and 90.0°), with a face of 7.262 × 7.377 Å at 114.9°. Energies are on a 1×2 k-mesh that is shifted off Γ. Levels are on a 2×2 one with Γ, which can miss a band's edge, and so are HSE06's energies, as differences from r²SCAN+rVV10's. One-shot HSE06 is HSE06's energy and levels on r²SCAN+rVV10's orbitals, without self-consistency. There is no vibrational energy, substrate or electrode. The learned potential PET-MAD, with an electrostatic term of ours, relaxed 723 arrangements of a face on 1 cut of the crystal, with the inside held, and then 48 whole films. It also relaxed 3 starts made from the forms that like films take at another thickness or strain, in a smaller cell or in a like compound. With steps from PET-MAD, r²SCAN+rVV10 relaxed 3 structures, and this is the lowest that keeps the phase. The others ended +0.06 and +0.12 eV from it. No larger cell was searched, and no other phase unless this film or a like one fell into it. Every atom was free, with no symmetry. The other functionals' values are single points on that structure and on its crystal's. By our own marks, a film keeps its phase if at most a twentieth of its middle layers' bonds break, as few are new, and as vectors they lie within 0.42 Å of the crystal's on average. A bond that moves by over 1.2 Å counts as broken.", "known_errors": ["r²SCAN+rVV10's adsorption energies of water, with no vibrations, against 10 heats measured on oxides' powders: 39% off on average (our mark is 25%), and 10 are too large in size; the changes between them are 59% off (mark 50%), and 26 of 33 go the right way. This missed our marks.", "r²SCAN+rVV10's adsorption energies of water and ammonia, with no vibrations, against 6 from thermal desorption off single faces of TiO2 and MgO: 24% off on average (our mark is 25%), and 5 are too large in size; the changes between them are 40% off (mark 50%), and 6 of 6 go the right way. This met our marks.", "r²SCAN+rVV10's surface energies with water, against 7 measured on powders: 62% off on average (our mark is 25%), and 0 are too large in size; the changes between them are 92% off (mark 50%), and 13 of 17 go the right way. This missed our marks.", "The crystals' ionisation energies in HSE06, one-shot or self-consistent, against 9 from photoemission on oxides and GaN: 7% off on average (our mark is 10%), and 3 are too large in size; the changes between them are 71% off (mark 50%), and 24 of 27 go the right way. This missed our marks.", "A search with twice the effort, from another seed, found a lower form, by over 0.02 J/m², in 3 of 34 films with an ending or moved ions that keep their phase. The largest gain was 0.09 J/m², or 8% of their mean surface energy.", "The records give the forms so found, but a film with no such start may have missed as much.", "With hydrogen on the faces, the levels depend on which of several nearly tied arrangements is lowest. In 33 of our first 94 watered films with several forms, those within 0.1 eV of each other differed by over 0.5 eV in the vacuum's step, and by up to 1.9 eV, or 30% of an ionisation energy.", "In PBEsol, Quantum ESPRESSO's energies for each area differ from VASP's by 1.1% on average, in 82 of our bare films.", "On average over the 348 of our bare HfO2 films that had both, one-shot HSE06 differs from self-consistent HSE06 by 0.3% in the energy for each area, +0.05 eV (+0.6%) in the ionisation energy and +0.13 eV (+2.5%) in the gap.", "Another code, our DFT code, with its own PAW files, puts the polar, antipolar and tetragonal crystals' r²SCAN+rVV10 energies over the monoclinic's within 2.1 meV per cation of VASP's, and within 3.5%."], "thickness_at_the_crystal's_density_nm": 1.41, "r²SCAN+rVV10_phase": "Of the 56 bonds that its middle has as cut, it has broken 0, and it has made 0 new. As vectors they lie 0.04 Å from the crystal's. The coordination there is 6.7. So it keeps its phase.", "energies": {"about": "The film's energy over that of its crystal and the gases, for the area of its two faces, so it's their mean. The cell takes up 8 H2O, as free molecules at 0 K.", "surface_energy_J_per_m2": {"r²SCAN+rVV10": -0.156, "r²SCAN": -0.191, "PBEsol": -0.238, "LDA": -0.533, "one-shot HSE06": -0.064}, "the_compound's_usual_phase": "monoclinic (P2₁/c)", "the_film's_energy_over_that_phase's_crystal_and_the_gases_meV_per_cation": {"r²SCAN+rVV10": -47.2, "r²SCAN": -57.9, "PBEsol": -72.3, "LDA": -161.8, "one-shot HSE06": -19.5}, "coverage": "8.23 × (H2O taken up) per nm²", "energy_of_the_change_from_the_bare_film_eV": {"for": "each (H2O taken up)", "r²SCAN+rVV10": -1.43, "r²SCAN": -1.272, "PBEsol": -1.243, "LDA": -1.651, "one-shot HSE06": -1.073, "methods_agree_on_the_sign": "yes"}}, "r²SCAN+rVV10_stress": {"about": "The film's stress beyond its crystal's, as the mean of its two faces. It's positive where a face would shrink, and x is along the cell's first axis.", "surface_stress_N_per_m": {"xx": 1.23, "yy": -0.58, "xy": -0.32}}, "levels_eV": {"the_top's_vacuum_over_the_bottom's": {"r²SCAN+rVV10": 0.0, "r²SCAN": 0.0, "PBEsol": 0.0, "LDA": 0.0}, "about_the_edges": "Against the vacuum beside each face. The film's own edges are its last filled and first empty levels, wherever in the film they lie. The crystal's edges are those of the bulk, placed by the mean potential at the middle layers' cations, so they leave out surface states and confinement.", "the_film's_own_edges": {"r²SCAN+rVV10": {"top": {"ionisation_energy": 6.31, "electron_affinity": 1.6}, "bottom": {"ionisation_energy": 6.31, "electron_affinity": 1.6}, "gap": 4.71}, "one-shot HSE06": {"top": {"ionisation_energy": 7.05, "electron_affinity": 1.13}, "bottom": {"ionisation_energy": 7.05, "electron_affinity": 1.13}, "gap": 5.91}}, "the_crystal's_edges": {"r²SCAN+rVV10": {"top": {"ionisation_energy": 6.3, "electron_affinity": 1.75}, "bottom": {"ionisation_energy": 6.3, "electron_affinity": 1.75}, "gap": 4.56}, "one-shot HSE06": {"top": {"ionisation_energy": 7.04, "electron_affinity": 1.29}, "bottom": {"ionisation_energy": 7.04, "electron_affinity": 1.29}, "gap": 5.75}}, "change_in_the_crystal's_ionisation_energy_from_the_bare_film_as_the_faces'_mean": {"r²SCAN+rVV10": -1.06, "one-shot HSE06": -1.06, "methods_agree_on_the_sign": "yes"}}, "r²SCAN+rVV10_structure": {"about": "Coordinations are Hoppe's effective ones, with their weighted bond lengths. An anion's charge is Bader's, with its hydrogens'. A face's anions are those down to 1.2 Å under its outer layer of cations.", "space_group_within_0.05_A": "P-1", "its_cut_leaves_two_like_faces": true, "the_crystal": {"coordination": 6.8, "bond_A": 2.125, "bader_charge_e": 2.65, "anions": ["4 O on 3 cations at 2.08 Å, -1.30 e", "4 O on 4 cations at 2.19 Å, -1.35 e"]}, "layers_of_cations_from_the_top": {"coordination": [6.7, 6.7, 6.7, 6.7, 6.7], "bond_A": [2.128, 2.123, 2.124, 2.123, 2.128], "bader_charge_e": [2.66, 2.65, 2.65, 2.65, 2.66]}, "spacings_between_them_A": [2.816, 2.816, 2.816, 2.816], "their_changes_from_the_crystal's_percent": [0.2, 0.2, 0.2, 0.2], "each_face's_anions_and_any_foreign_ones_inside": {"top": ["4 O on 3 cations at 2.10 Å, -1.31 e", "2 O on 4 cations at 2.17 Å, -1.34 e", "2 OH on 1 cation at 2.11 Å, -0.69 e", "2 OH on 2 cations at 2.14 Å, -0.69 e", "2 OH2 on 1 cation at 2.37 Å, +0.02 e"], "bottom": ["4 O on 3 cations at 2.10 Å, -1.31 e", "2 O on 4 cations at 2.17 Å, -1.34 e", "2 OH on 1 cation at 2.11 Å, -0.70 e", "2 OH on 2 cations at 2.14 Å, -0.69 e", "2 OH2 on 1 cation at 2.37 Å, +0.02 e"]}, "cell_A": [[7.262, 0.0, 0.0], [-3.105, 6.691, 0.0], [0.0, 0.0, 30.3]], "fractional_positions": {"H": "0.9997 0.1449 0.7687; 0.8842 0.9146 0.7680; 0.7794 0.4207 0.7650; 0.2647 0.7371 0.7616; 0.0396 0.7153 0.7598; 0.5316 0.6095 0.7523; 0.4447 0.2896 0.7454; 0.5031 0.8635 0.7266; 0.0589 0.2912 0.2735; 0.1184 0.8659 0.2544; 0.0301 0.5452 0.2478; 0.5223 0.4392 0.2403; 0.2972 0.4176 0.2385; 0.7823 0.7333 0.2350; 0.6797 0.2418 0.2321; 0.5622 0.0117 0.2313", "O": "0.8664 0.0367 0.7644; 0.1818 0.8137 0.7580; 0.7596 0.5240 0.7490; 0.4231 0.6383 0.7399; 0.3223 0.2375 0.7277; 0.9936 0.3560 0.7128; 0.5355 0.9947 0.7110; 0.9412 0.8492 0.6969; 0.1838 0.6832 0.6690; 0.5740 0.5152 0.6639; 0.1339 0.1739 0.6556; 0.7673 0.2696 0.6472; 0.6974 0.9079 0.6316; 0.3483 0.0106 0.6237; 0.8993 0.6545 0.6158; 0.2988 0.5035 0.6107; 0.5371 0.3345 0.5756; 0.9386 0.1789 0.5700; 0.4852 0.8256 0.5622; 0.1443 0.9334 0.5534; 0.0561 0.5639 0.5388; 0.7146 0.6706 0.5312; 0.2622 0.3223 0.5232; 0.6615 0.1607 0.5171; 0.9006 0.9942 0.4830; 0.3000 0.8326 0.4768; 0.8476 0.4844 0.4688; 0.5062 0.5911 0.4612; 0.4179 0.2215 0.4466; 0.0770 0.3294 0.4378; 0.6236 0.9761 0.4300; 0.0250 0.8204 0.4245; 0.2633 0.6514 0.3894; 0.6629 0.5004 0.3842; 0.2138 0.1442 0.3763; 0.8649 0.2471 0.3684; 0.7947 0.8853 0.3528; 0.4281 0.9809 0.3444; 0.9882 0.6399 0.3361; 0.3783 0.4717 0.3310; 0.6208 0.3056 0.3032; 0.0265 0.1600 0.2891; 0.5686 0.7989 0.2872; 0.2402 0.9176 0.2722; 0.1387 0.5165 0.2601; 0.8015 0.6296 0.2510; 0.3801 0.3409 0.2421; 0.6961 0.1189 0.2357", "Hf": "0.2490 0.9806 0.6891; 0.8318 0.0702 0.6874; 0.2864 0.4634 0.6845; 0.8555 0.5354 0.6825; 0.6232 0.6452 0.5992; 0.1849 0.7179 0.5948; 0.6513 0.1178 0.5904; 0.2167 0.1932 0.5873; 0.9837 0.3052 0.5048; 0.5489 0.3786 0.5027; 0.0133 0.7764 0.4974; 0.5785 0.8497 0.4952; 0.3455 0.9616 0.4127; 0.9108 0.0371 0.4097; 0.3773 0.4370 0.4052; 0.9389 0.5097 0.4008; 0.7066 0.6194 0.3175; 0.2758 0.6914 0.3155; 0.7302 0.0846 0.3127; 0.3131 0.1742 0.3109"}}, "run_times": ["a crystal's r²SCAN+rVV10 relaxation in VASP, with steps from PET-MAD (12 atoms): 473 s on 16 vCPUs (AMD EPYC).", "a search of the faces with the learned potential PET-MAD, 5 runs (60 to 84 atoms): 140 to 866 s each on 16 vCPUs (AMD EPYC, Intel Xeon).", "a film's r²SCAN+rVV10 relaxation in VASP, with steps from PET-MAD, 4 runs (60 to 84 atoms): 960 to 1,372 s each on 16 vCPUs (AMD EPYC).", "relaxations with the learned potential PET-MAD, 3 runs (60 to 84 atoms): 54 to 98 s each on 8 vCPUs (AMD EPYC).", "a film's single points in VASP, in r²SCAN+rVV10, r²SCAN, PBEsol and the LDA, with Bader's charges by critic2, 2 runs (60 to 84 atoms): 888 to 1,657 s each on 16 vCPUs (AMD EPYC).", "a film's one-shot HSE06 single point in VASP, after one in r²SCAN+rVV10 (84 atoms): 1,166 s on 32 vCPUs (Intel Xeon).", "a crystal's single points in VASP, in r²SCAN+rVV10, r²SCAN, PBEsol and the LDA, with Bader's charges by critic2 (12 atoms): 330 s on 8 vCPUs (AMD EPYC).", "a crystal's one-shot HSE06 single point in VASP, after one in r²SCAN+rVV10, 2 runs (12 atoms): 135 to 345 s each on 8 vCPUs (AMD EPYC).", "a crystal's single points in VASP, in r²SCAN+rVV10, r²SCAN, PBEsol and the LDA, with Bader's charges by critic2 (12 atoms): 176 s on 16 vCPUs (AMD EPYC).", "a film's one-shot HSE06 single point in VASP, after one in r²SCAN+rVV10 (60 atoms): 1,817 s on 16 vCPUs (AMD EPYC).", "a molecule's r²SCAN+rVV10 relaxation in VASP, and its single points in the other functionals (3 atoms): 457 s on 16 vCPUs (AMD EPYC)."]}